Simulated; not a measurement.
{"film": "amorphous In₂O₃", "defect": "one added H", "method": "Plane-wave PAW DFT in VASP 6.6.1, with the potentials In_d, Ga_d_GW, Zn, O and H, at 450 eV, in a periodic amorphous cell of about 72 metal atoms, made self-consistent at the one k-point (¼, ¼, ¼). Each run begins with a rough one in PBEsol, which in a charged cell gives a BRMIX warning, as it starts from neutral atoms. Every run is a single point at a structure that r²SCAN relaxed in our DFT code, in a cell that a learned potential had quenched. A defect's structure is a minimum from a search about one site. It needn't be the lowest there, nor its charge the stable one. The cell has one defect for about 100 O, and a uniform background cancels any charge. Its O are matched to the perfect film's by the least movement, which also names any vacant site, and a distance from the defect is from the nearest of that site and its H. r²SCAN and LAK are meta-GGAs, and HSE06 is a screened hybrid. A quadrupole coupling, as NMR sees it, is C_Q = eQV_zz/h, where V_zz is the largest principal value in size of the electric field gradient at the nucleus, with the atoms at rest and no spin. η is that tensor's asymmetry, from 0 to 1, and near 1 the sign of C_Q means little. Q is 2.85783 for ²H, −25.58 for ¹⁷O, 772 for ¹¹⁵In, 107 for ⁷¹Ga and 122 for ⁶⁷Zn, in mb (Pyykkö, Mol. Phys. 116, 1328, 2018), the last good to 8%. The cores are frozen, so their polarisation is left out. The atoms described are any H, any hydroxyl's O, the nearest metal to any H on metal and, where electrons are trapped, the nearby metal or pair of metals whose spheres gain most s electrons in r²SCAN. Beside an H, those must also match the metals that hold the electrons in our DFT code. If that leaves no O or no metal, the most changed one is added, which is that within 4 Å whose 1s level the defect moves most, up or down. In, Ga and Zn count as bonded to O within 2.65, 2.35 and 2.5 Å, and to H within 2.45, 2.2 and 2.25, and H to O within 1.3.", "film's_making": "The film is modelled by 7 cubic, periodic and stoichiometric cells of 180 atoms, with no surface and no hydrogen of their own. A learned potential cooled each from a melt, at 30 K/ps from 1,900 to 700 K, at no pressure. Most compositions were cooled more slowly, but those like this one then tend to crystallise. 5 more of this film's cells were dropped for beginning to crystallise. r²SCAN relaxed the cells to zero pressure, though a cube keeps a shear stress of about 1 GPa, and aged them: it put a vacancy (neutral, and +2) or a proton at each O, or a hydride beside each metal atom, relaxed, undid that and relaxed again, and kept any form that was over 0.04 eV lower with no O–O or metal–metal bond. A wider search can still find lower ones. A sputtered or ALD film isn't made so, and its structure may differ.", "known_errors": "Against PySCF's r²SCAN with all electrons in 11 small molecules, the gradients at In, Ga and Zn were on average 10 to 12% too small with the usual potentials, and 2 to 4% with semicore ones, which free the next s and p shells. With either they were about 4% too small at O, and 3% too large at H. In four cells of amorphous InGaZnO₄, semicore potentials raised In's by 10%, Ga's by 9% and Zn's by 4%. No value here is corrected for that. In five defects' cells with the usual potentials, a cutoff of 600 eV or four k-points moved an element's in r²SCAN by under 1% on average. No larger cell was tried, and no second code has repeated a film.", "lab_check": "Against seven measured couplings of Zn, Ga and O in crystalline oxides and hydroxides, r²SCAN's median miss was 20%, which misses our bar of 15%, LAK's 20% and HSE06's 18%. r²SCAN's were 20 to 26% too small at three Ga, 43% at the one Zn, and up to 17% too large at three O. With semicore potentials, which we tried afterwards, its median miss was 18%. We found none at In or H, or in a film.", "series": "Quadrupole couplings: added H atoms in amorphous In₂O₃", "cell": {"name": "cell 7, site 91", "atoms_with_no_defect": "In72 O108", "side_Å": 13.59, "film's_density_g/cm³": 6.77}, "charge": "−1", "hydrogen_is": "H on metal", "atoms_within_4_Å_of_the_defect_or_described_below,_by_their_numbers_in_this_cell,_xyz_in_Å": "H 180: 0.00 0.00 0.00; In 10: 0.17 -1.71 -0.13; O 106: -1.97 -0.82 -1.36; O 112: 1.43 -1.49 1.77; O 88: -2.10 1.95 0.53; O 139: -0.16 1.18 2.74; O 89: 0.73 -0.16 -2.95; In 33: -3.08 0.02 0.21; In 7: -1.26 0.69 -2.78; O 91: 2.35 -1.92 -0.85; O 153: -0.40 2.45 -1.95; O 159: 1.43 2.79 0.59; In 34: 1.80 0.35 2.65; O 86: -2.63 -1.24 1.79; In 16: -0.43 3.03 1.60; O 102: 3.11 1.13 -1.41; O 82: -0.08 -3.43 1.09; O 163: 0.01 -3.16 -1.76; In 70: 1.81 2.80 -1.51; In 0: -1.71 -0.10 3.37; In 9: 2.91 -0.69 -2.44", "about_this_form": ["This form came from a search for H on metal, which usually isn't the lowest at this charge: in r²SCAN a hydroxyl beside a metal–metal bond is often lower.", "The film doesn't go back once this defect is undone, so its changes include a lasting rearrangement."], "nuclei": [{"nucleus": "²H of atom 180", "is": "an H on metal", "neighbours_(and_how_many_O_each_metal_has)": "In at 1.72 Å (5 O); nearest O at 2.53 and 2.72 Å", "C_Q_MHz": {"r²SCAN": 0.058, "LAK": 0.061, "HSE06": 0.059}, "η": {"r²SCAN": 0.07, "LAK": 0.08, "HSE06": 0.07}}, {"nucleus": "¹⁷O of atom 112", "is": "the most changed O within 4 Å", "neighbours_(and_how_many_O_each_metal_has)": "In at 2.07 Å (5 O), In at 2.12 Å (5 O), In at 2.17 Å (6 O), In at 2.29 Å (5 O)", "from_the_defect_Å": 2.72, "in_the_perfect_film": "In at 2.09 Å (5 O), In at 2.15 Å (5 O), In at 2.19 Å (5 O), In at 2.31 Å (6 O)", "moved_from_there_Å": 0.32, "in_the_perfect_film_in_r²SCAN": {"C_Q_MHz": 3.07, "η": 0.51}, "C_Q_MHz": {"r²SCAN": -3.06, "LAK": -2.92, "HSE06": -3.17}, "η": {"r²SCAN": 0.21, "LAK": 0.22, "HSE06": 0.22}}, {"nucleus": "¹¹⁵In of atom 10", "is": "the nearest metal to an H on metal", "neighbours": "O at 2.12, 2.18, 2.29, 2.31 and 2.63 Å; H at 1.72 Å; nearest metal In at 3.38 Å", "from_the_defect_Å": 1.72, "in_the_perfect_film": "O at 2.05, 2.10, 2.15, 2.17 and 2.25 Å; nearest metal In at 3.34 Å", "moved_from_there_Å": 0.1, "in_the_perfect_film_in_r²SCAN": {"C_Q_MHz": -206, "η": 0.97}, "C_Q_MHz": {"r²SCAN": -481, "LAK": -473, "HSE06": -505}, "η": {"r²SCAN": 0.48, "LAK": 0.48, "HSE06": 0.47}}], "other_atoms_within_4_Å": {"columns": "the atom (and its neighbours), its distance from the defect in Å, C_Q in MHz in the perfect film in r²SCAN, the same here in r²SCAN, LAK and HSE06, and η here in r²SCAN", "rows": ["O 106 (In4, was In3) 2.53 5.45 1.71 1.58 1.83 0.23", "O 88 (In4) 2.91 1.74 -2.03 -1.94 -2.14 0.95", "O 139 (In3) 2.99 5.48 5.81 5.31 6.13 0.20", "O 89 (In4) 3.05 2.25 2.44 2.31 2.53 0.56", "In 33 (5 O) 3.09 -169 -127 -126 -133 0.75", "In 7 (6 O) 3.13 -167 209 206 220 0.26", "O 91 (In4) 3.15 1.36 -1.60 -1.43 -1.74 0.61", "O 153 (In4) 3.16 -2.29 -2.27 -2.15 -2.37 0.33", "O 159 (In3) 3.19 3.42 4.05 3.62 4.37 0.88", "In 34 (5 O) 3.22 374 364 359 382 0.68", "O 86 (In3) 3.41 4.69 4.67 4.32 4.92 0.18", "In 16 (6 O) 3.45 122 127 124 133 0.98", "O 102 (In3) 3.59 5.55 5.70 5.22 6.03 0.07", "O 82 (In3) 3.61 5.24 5.39 4.93 5.70 0.46", "O 163 (In4) 3.61 2.02 -2.05 1.93 -2.19 0.95", "In 70 (6 O) 3.66 151 174 172 184 0.24", "In 0 (4 O) 3.78 301 278 274 294 0.61", "In 9 (6 O) 3.86 -100 -147 -146 -153 0.88"]}, "run_times": ["r²SCAN ground state, with core levels and field gradients, in VASP, 2 runs (180 to 181 atoms): 495 to 506 s each on 16 vCPUs (AMD EPYC, Intel Xeon).", "LAK ground state, with core levels and field gradients, in VASP (181 atoms): 766 s on 16 vCPUs (AMD EPYC).", "HSE06 ground state, with core levels and field gradients, in VASP (181 atoms): 1,979 s on 16 vCPUs (AMD EPYC)."]}